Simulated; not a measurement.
{"formula": "Ba3Ta2Se9", "space_group": "P2_1/c", "property": "relaxed structure and ground state", "method": {"name": "r²SCAN+rVV10", "program": "dft", "spin_orbit_shift_from": {"band gap": "r²SCAN+rVV10+SOC", "formation energy": "r²SCAN+rVV10+SOC"}, "in_general": "The crystal is relaxed with density functional theory in a plane-wave PAW code, using r²SCAN+rVV10, with spin. That is r²SCAN, a meta-GGA functional, with the nonlocal rVV10 term for dispersion forces. DFT starts from a learned potential's guess (PET-MAD or PET-OMat) where that lies near the starting structure, and from the starting structure too where the guess goes far. A few collinear magnetic orders are tried wherever a moment survives, and the relaxation keeps the starting symmetry unless such an order lowers it. All this is at 0 K, for perfectly ordered crystals, without zero-point energy, spin–orbit coupling or a Hubbard U."}, "structure": {"cell": {"a": 7.366, "b": 12.394, "c": 17.605, "beta": 97.38}, "sites": [["Ba", "4e", 0.2381, 0.0871, 0.0848], ["Ba", "4e", 0.2475, 0.0638, 0.4175], ["Ba", "4e", 0.2505, 0.7477, 0.7472], ["Ta", "4e", 0.2163, 0.0624, 0.8508], ["Ta", "4e", 0.2757, 0.0682, 0.6527], ["Se", "4e", -0.0006, 0.0232, 0.2501], ["Se", "4e", 0.0073, 0.652, 0.5808], ["Se", "4e", 0.0084, 0.1932, 0.6175], ["Se", "4e", 0.195, 0.5841, 0.0703], ["Se", "4e", 0.2467, 0.2304, 0.7553], ["Se", "4e", 0.3185, 0.5787, 0.4385], ["Se", "4e", 0.4624, 0.21, 0.8798], ["Se", "4e", 0.4954, 0.5136, 0.2566], ["Se", "4e", 0.4897, 0.1611, 0.5816]], "relaxed_in": "r²SCAN+rVV10", "starting_structure": "a measured one from the Crystallography Open Database", "before_relaxation": {"space_group": "P2_1/c", "cell": {"a": 7.358, "b": 12.374, "c": 17.593, "beta": 97.36}, "sites": [["Ba", "4e", 0.2377, 0.0887, 0.084], ["Ba", "4e", 0.2449, 0.0703, 0.4203], ["Ba", "4e", 0.246, 0.7416, 0.7472], ["Ta", "4e", 0.2196, 0.0565, 0.8505], ["Ta", "4e", 0.2747, 0.0656, 0.6539], ["Se", "4e", 0.0017, 0.025, 0.2511], ["Se", "4e", 0.0022, 0.6521, 0.582], ["Se", "4e", 0.0106, 0.1902, 0.6153], ["Se", "4e", 0.2022, 0.5868, 0.0711], ["Se", "4e", 0.256, 0.2295, 0.7588], ["Se", "4e", 0.3127, 0.5838, 0.4398], ["Se", "4e", 0.4675, 0.2045, 0.8821], ["Se", "4e", 0.4916, 0.5177, 0.2596], ["Se", "4e", 0.4952, 0.1578, 0.585]]}}, "values": {"volume_Å3_per_atom": 28.46, "density_g_per_cm3": 6.19, "formation_energy_eV_per_atom": -1.513, "cohesive_energy_eV_per_atom": 4.92, "band_gap_eV": 1.51, "least_direct_gap_eV": 1.51, "formation_energy_with_spin_orbit_eV_per_atom": -1.512, "band_gap_with_spin_orbit_eV": 1.48, "magnetic_order": "none"}, "measured": ["Measured at an unlisted temperature: a = 7.358 Å, b = 12.374 Å, c = 17.593 Å and β = 97.36° (Chung and Lee, Inorganic Chemistry, 2013; COD 4337480). The relaxed volume is 0.3% larger. In the measured cell, the relaxed fractional coordinates put every atom within 0.10 Å of its measured place. One Se atom's nearest Se in the measured crystal lies at 2.95 Å, and in the relaxed one those two lie 2.84 Å apart. Either the calculation or the measurement may be at fault, since published coordinates are often much less sure than the cell."], "notes_on_the_results": {"notes": ["Relaxed Ba₃Ta₂Se₉: space group P2_1/c, 56 atoms in the primitive cell, 28.46 Å³ per atom, 6.19 g/cm³", "Neighbours: Ba1 has 10 Se at 3.30 to 4.07 Å [1 more Se at 4.30 Å]. Ba2 has 11 Se at 3.30 to 4.09 Å [1 more Se at 4.44 Å]. Ba3 has 12 Se at 3.30 to 3.97 Å [distorted BaSe₁₂ anticuboctahedron]. Ta1 and Ta2 have 6 Se at 2.39 to 3.03 Å [TaSe₆ octahedron, uneven bonds, angles 58 to 106°]. Se1 and Se8 have 2 Ta (1 at 2.47 to 2.50 and 1 at 2.96 to 3.03 Å) and 4 Ba at 3.30 to 3.85 Å. Se2 has 1 Ta at 2.43 Å and 4 Ba (3 at 3.33 to 3.44 and 1 at 3.99 Å). Se3 has 1 Ta at 2.52 Å, 1 Se at 2.84 Å (Ta–Se–Se 61°) and 3 Ba (1 at 3.30, 1 at 3.31 and 1 at 3.71 Å). Se4 and Se6 have 1 Ta at 2.39 to 2.41 Å and 4 Ba (2 at 3.30 to 3.41 and 2 at 3.73 to 4.09 Å). Se5 has 2 Se at 2.55 and 2.84 Å, 2 Ta at 2.70 and 2.73 Å and 4 Ba at 3.66 to 3.83 Å. Se7 has 1 Se at 2.55 Å, 1 Ta at 2.58 Å (Se–Se–Ta 64°) and 2 Ba at 3.30 and 3.33 Å. Se9 has 1 Ta at 2.43 Å and 4 Ba at 3.39 to 3.63 Å. The shortest Ta–Ta distance is 3.57 Å.", "DFT ends in this structure both from the starting structure and from a learned potential's guess.", "Formation energy: −1.513 eV per atom, from bcc Ba (space group Im-3m), bcc Ta (space group Im-3m) and trigonal Se (space group P3_121).", "Magnetism: no moments survive from a start with parallel spins.", "Band gap (r²SCAN+rVV10): 1.51 eV, direct, at Γ.", "Band gap in r²SCAN+rVV10, with spin–orbit coupling: 1.48 eV, against 1.51 eV without it. With it the gap is direct, or nearly so.", "In r²SCAN+rVV10 the coupling raises the formation energy by 0.001 eV per atom, to −1.512."]}, "run_times": {"this_calculation": ["The learned potential PET-MAD, first guess at the structure, which DFT may not use (56 atoms): 14 s on 4 vCPUs (AMD EPYC).", "r²SCAN+rVV10 single point, 3 runs (56 atoms): from 46 s (4 k-points) to 2.0 min (6 k-points, spin-polarised) on 4 vCPUs (Intel Xeon), summing to 4.5 min.", "r²SCAN+rVV10 single point (56 atoms, 30 k-points): 39 s on 16 vCPUs (AMD EPYC).", "r²SCAN+rVV10 relaxation, 2 runs (56 atoms): 68 s (6 k-points, 12 steps) and 69 s (4 k-points, 8 steps) on 16 vCPUs.", "r²SCAN+rVV10 single point with band energies (56 atoms, 6 k-points, bands at 33 k-points): 5 s on one H100 GPU.", "r²SCAN+rVV10 single point with band energies, 2 runs (56 atoms, 6 k-points): 29 s (bands at 5 k-points) and 36 s (bands at 11 k-points) on 16 vCPUs.", "r²SCAN+rVV10+SOC single point with band energies (56 atoms, 4 k-points, bands at 13 k-points): 2.1 min on 16 vCPUs (AMD EPYC).", "Together these used 1.9 vCPU-hours and 5 s of an H100."]}}